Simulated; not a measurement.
{"formula": "CoGa2F9", "space_group": "C2/m", "property": "band gap and magnetic moments under pressure", "method": {"name": "r²SCAN+U (U = 2.3 eV on Co), from cells of slightly less and more volume with the shape and atoms relaxed, at 0 K", "program": "dft", "known_error": "In our tests of r²SCAN on nine mostly stiff crystals without moments, the gap's dE/d ln V was on average 1.0 eV from the measured one and its dE/dP 7 meV per GPa, though a soft crystal's error per GPa can be many times that, and those tests say nothing of a magnet's slopes."}, "notes": ["The remaining notes are on the crystal's structure and ground state.", "In our tests on five chlorides and bromides, the gap in r²SCAN with a U was up to 1.5 eV too narrow. We have tested no fluoride, whose gap may be several eV too narrow.", "r²SCAN+U can choose the wrong magnetic order, or give one to a crystal that really has none.", "With a U, an order of the d orbitals can distort a crystal far more than it really does."], "caution": "Some of these results are doubtful; see the notes after them.", "structure": {"cell": {"a": 9.239, "b": 5.349, "c": 6.539, "beta": 90.27}, "sites": [["Co", "2a", 0, 0, 0], ["Ga", "4i", 0.3324, 0, 0.3348], ["F", "2d", 0, 0.5, 0.5], ["F", "4f", 0.25, 0.25, 0.5], ["F", "4i", 0.1554, 0, 0.1797], ["F", "8j", 0.0939, 0.2539, 0.8373]], "relaxed_in": "r²SCAN+U (U = 2.3 eV on Co)", "starting_structure": "a calculated one, made by putting other elements into a structure from the Materials Project or the Crystallography Open Database and relaxing it with the learned potential PET-OMat"}, "values": {"gap_slope_with_pressure_meV_per_GPa": null, "gap_slope_with_log_volume_eV": null, "least_direct_gap_slope_with_log_volume_eV": null, "log_moment_slope_with_log_volume": 0.0, "hydrostatic_bulk_modulus_GPa": 109}, "ground_state": {"method": "r²SCAN+U", "program": "dft", "energy_above_hull_meV_per_atom": 37, "band_gap_eV": 2.47, "magnetic_order": "antiferromagnetic"}, "notes_on_the_results": {"notes": ["With 2% less and more volume (steps of 0.02 in ln V), and the shape and atoms relaxed, in the same magnetic order, the pressure changes by +2.15 and −2.22 GPa, which is a bulk modulus of 109 GPa. Each 1% of volume changes a by 0.36%, b by 0.28% and c by 0.35%, and the angles too.", "The r²SCAN+U gap changes by +38 meV when squeezed and by −30 meV when stretched. Those make no single slope. The squeezed side alone gives a dE/d ln V of −1.91 eV and the stretched side −1.51, and neither counts as a result.", "The least direct gap changes by +35 meV when squeezed and by −26 meV when stretched. Those make no single slope. The squeezed side alone gives a dE/d ln V of −1.73 eV and the stretched side −1.31, and neither counts as a result.", "The integral of the spin density's size, which is 0.33 μB per atom, changes by +0.01% when squeezed and by +0.01% when stretched, so d ln m/d ln V is 0.00.", "The remaining notes are on the crystal's structure and ground state.", "The crystal's relaxation began in space group P-3m1 with 12 atoms in the primitive cell, and didn't keep that symmetry."]}, "run_times": {"this_property": ["r²SCAN+U relaxation in a fixed cell, 11 runs (24 atoms, 120 k-points, spin-polarised): from 36 s (2 steps) to 2.1 min (6 steps) on 16 vCPUs (AMD EPYC), summing to 16 min.", "r²SCAN+U single point with band energies, 3 runs (24 atoms, 120 k-points, bands at 37 k-points, spin-polarised): 23 to 36 s each on 16 vCPUs (AMD EPYC), summing to 94 s.", "Together these used 4.7 vCPU-hours."]}}